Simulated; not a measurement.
{"material": "amorphous Fe₆₁B₃₄W₅", "nominal_atomic_percent": {"B": 34.0, "Fe": 61.0, "W": 5.0}, "how_its_cells_were_made": "The learned potential PET-OMat-S 1.0 cooled 4 melts of about 100 atoms (starting temperature 2500 to 2700 K) at 68 to 76 K/ps, with its pressure corrected to DFT's, to 45% of their starting temperature, and then to 300 K in a few ps. VASP, in r²SCAN at one k-point, with collinear spin from a ferromagnetic start, then relaxed each glass's atoms and volume at 0 K. So fast a quench leaves more disorder than a real glass has, and the composition may really crystallise or unmix.", "cell": "Number 1 of 4. One cell's values scatter about the glass's.", "atoms_in_the_cell": {"B": 34, "Fe": 61, "W": 5}, "structure": {"method": "A learned potential's quench, relaxed in r²SCAN by VASP.", "cubic_cell_side_angstrom": 9.914, "positions_angstrom": {"B": [[1.94, 9.48, 0.12], [9.88, 9.79, 0.59], [4.79, 6.84, 4.01], [7.49, 1.68, 7.55], [6.96, 1.8, 2.64], [4.05, 3.44, 4.08], [0.64, 2.33, 2.09], [7.82, 8.46, 3.95], [1.05, 8.28, 3.2], [1.56, 6.6, 2.79], [2.39, 0.74, 8.75], [0.85, 9.8, 6.41], [9.03, 4.81, 2.32], [3.92, 7.14, 7.93], [0.16, 1.07, 3.33], [5.27, 9.23, 0.69], [4.71, 0.81, 7.8], [3.62, 9.22, 5.11], [4.57, 2.62, 0.24], [1.0, 3.52, 9.22], [3.47, 4.13, 2.61], [3.68, 7.35, 5.3], [6.58, 4.74, 5.29], [6.25, 5.62, 1.19], [3.72, 6.57, 9.66], [5.9, 0.97, 3.8], [8.49, 8.82, 8.23], [1.33, 4.02, 7.61], [9.46, 7.54, 9.26], [6.45, 4.46, 7.14], [4.34, 2.07, 6.7], [7.66, 7.71, 2.38], [8.95, 6.79, 5.1], [7.61, 2.73, 9.83]], "Fe": [[0.69, 7.93, 1.05], [8.79, 0.43, 6.77], [0.29, 1.81, 5.23], [2.41, 8.23, 6.68], [5.39, 6.37, 6.12], [3.12, 7.95, 3.39], [1.87, 0.07, 4.47], [2.42, 5.09, 9.22], [7.88, 8.74, 0.43], [4.17, 1.39, 4.73], [1.1, 4.42, 3.27], [8.6, 0.96, 9.14], [3.37, 8.28, 1.07], [7.92, 5.68, 6.57], [1.29, 6.92, 4.86], [5.58, 8.83, 4.44], [9.17, 9.17, 2.52], [0.16, 4.62, 5.94], [3.11, 5.95, 1.69], [2.41, 2.13, 3.18], [6.21, 1.27, 0.58], [7.14, 3.76, 1.76], [7.85, 3.02, 5.98], [6.69, 9.62, 2.34], [8.85, 3.27, 8.15], [4.2, 0.06, 2.7], [9.37, 3.56, 0.71], [3.16, 5.47, 4.24], [9.42, 6.75, 3.1], [0.83, 1.85, 7.57], [3.82, 9.03, 8.81], [5.4, 5.0, 3.16], [8.84, 2.85, 3.36], [8.18, 6.24, 0.97], [4.82, 3.89, 6.01], [6.53, 9.74, 8.35], [5.53, 7.45, 2.11], [8.67, 1.36, 1.53], [9.82, 5.46, 8.63], [2.35, 3.35, 1.09], [3.62, 0.91, 0.53], [5.91, 2.66, 8.28], [7.57, 6.97, 8.46], [6.3, 2.97, 4.2], [7.96, 0.69, 4.31], [0.64, 9.45, 8.51], [5.58, 7.27, 9.63], [4.67, 4.56, 0.6], [1.01, 1.62, 0.11], [6.18, 1.04, 6.08], [6.89, 6.65, 4.14], [4.86, 5.25, 8.23], [8.37, 4.87, 4.27], [1.82, 7.35, 8.99], [4.83, 2.51, 2.3], [0.73, 5.53, 1.06], [1.59, 0.15, 2.1], [7.14, 4.73, 9.26], [9.71, 8.91, 4.82], [4.89, 8.76, 6.75], [2.81, 0.63, 6.74]], "W": [[3.18, 2.84, 8.42], [9.9, 7.49, 7.02], [7.43, 8.33, 6.15], [2.41, 3.13, 5.71], [2.65, 5.62, 6.77]]}}, "density": {"method": "The volume that VASP's r²SCAN gave after the learned potential's quench.", "known_error": "Against 31 measured amorphous metals it was 3% high on average, and its root-mean-square error in a change was 9%.", "g_per_cm3": 8.0}}